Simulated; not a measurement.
{"formula": "CaAuZn2Sn", "space_group": "I4mm", "property": "orbital make-up of the electronic states", "method": {"name": "r²SCAN, with Löwdin's projections of the states", "program": "our DFT code", "known_error": "In our tests on 61 crystals, our DFT code and VASP agreed within 0.05 eV on a centre and 1 point on a share nine times in ten, but another choice of orbitals often changes a share by 10 to 60% of itself, and typically moves a centre by 0.1 eV, or by 0.3 for an early metal's d and 0.7 for a metal's p."}, "notes": ["Our DFT code projects the states on free atoms' orbitals, made orthogonal by Löwdin's method, and our own script averages over energy, so counts and shares are approximate.", "A shell's centre is the mean energy of the middle 80% of its filled states, over all its element's atoms, and its marks are the means around their 10% and 90% points. Its count includes its share of the bonds, so a formally empty shell has one too.", "In our tests against measurement (in arXiv:1505.05245 and arXiv:2007.11150), r²SCAN put the d states of Zn and Cd 1.6 to 3.2 eV too high.", "Energies are from the Fermi level, and states are counted down to −12 eV, or −17 for Zn 3d, Sn 5s and Sn 5p. A shell may have gaps between its marks, so its centre is a mean and needn't be a level. Weight in a distant band can pull a mark far out, and the centre too.", "Densities of states are of both spins, and are converged to about 5%, except beside narrow peaks and in dips. Those at the Fermi level are averaged over about 0.1 eV, so beside a steep edge they take in its tail.", "The rest of the states lies in shells that aren't named, such as most elements' outer s, or in no orbital, as between the atoms. Most metals' empty p shells aren't projected on, so their neighbours' counts and shares take in part of that weight.", "The empty d shell of Ca is projected on for the shares, and not for the counts.", "The d shell of Ca is wide enough to take in part of the neighbours' states, so its weight at the Fermi level can be too high.", "These states are calculated without spin–orbit coupling, which would split Au 5d and Sn 5p.", "The remaining notes are on the crystal's structure and ground state.", "r²SCAN puts grey tin, the reference for Sn, about 0.1 eV per atom too far below white tin, the metal (against the real difference in Mehl et al., arXiv:2010.07168). So a metal's formation energy can be about 0.1 eV too high for each Sn atom, as our fit to measured intermetallics also finds, with a wide scatter. That changes its energy above the hull only where elemental Sn is a competing phase."], "structure": {"cell": {"a": 4.303, "c": 11.588}, "sites": [["Ca", "2a", 0, 0, 0], ["Au", "2a", 0, 0, 0.3936], ["Zn", "4b", 0, 0.5, 0.2666], ["Sn", "2a", 0, 0, 0.6259]], "relaxed_in": "r²SCAN", "starting_structure": "a guess, made by putting other elements into a known structure and scaling its cell"}, "values": {"filled_shells": {"Au 5d": {"electrons_per_atom": 9.8, "centre_eV": -4.91, "lower_mark_eV": -6.3, "upper_mark_eV": -4.0}, "Zn 3d": {"electrons_per_atom": 10.0, "centre_eV": -7.42, "lower_mark_eV": -7.7, "upper_mark_eV": -6.9}, "Sn 5s": {"electrons_per_atom": 1.7, "centre_eV": -7.49, "lower_mark_eV": -9.4, "upper_mark_eV": -2.6}, "Sn 5p": {"electrons_per_atom": 3.9, "centre_eV": -2.53, "lower_mark_eV": -6.1, "upper_mark_eV": -0.4}}, "states_at_the_fermi_level_per_eV_per_atom": 0.38, "mean_states_per_eV_per_atom_in_ranges_from_the_fermi_level": {"−1.5 to 0 eV": 0.41, "−0.3 to 0 eV": 0.41, "0 to 0.3 eV": 0.36, "0 to 1.5 eV": 0.27}, "shares_at_the_fermi_level_percent": {"Sn 5p": 36, "Ca 3d": 21, "Au 5d": 4, "Sn 5s": 1, "Zn 3d": 1, "the rest": 37}, "states_at_the_fermi_level_per_eV_per_atom_of_its_element": {"Ca 3d": 0.39, "Au 5d": 0.072, "Zn 3d": 0.011, "Sn 5s": 0.026, "Sn 5p": 0.67}}, "ground_state": {"method": "r²SCAN", "program": "our DFT code", "energy_above_hull_meV_per_atom": 59, "magnetic_order": "none"}, "notes_on_the_results": {"notes": ["Within 1.5 eV of the Fermi level the density of states, per eV and atom and averaged over about 0.1 eV, is highest (0.49) at −0.60 eV. It stays above half of that from −2.73 to +0.83 eV, which reaches beyond those 1.5 eV. Within 1.5 eV of the Fermi level it is lowest (0.21) at +1.05 eV."]}, "run_times": {"this_property": ["Our DFT code, r²SCAN single point with density of states, 2 runs (5 atoms, 9×9×9 k-mesh, 16×16×16 k-mesh for the density of states): 40 to 44 s each on 4 vCPUs (AMD EPYC).", "Of these, the runs added for the analysis of the shells (methods run: r²SCAN) used 2.7 vCPU-minutes.", "Of these, the runs added for the analysis of the Fermi level (methods run: r²SCAN) used 2.9 vCPU-minutes.", "A calculation may also rest on runs that weren't added for it."]}}